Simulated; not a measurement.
{"formula": "La4BiAsSe2", "space_group": "P2/m", "property": "electric field gradients and quadrupole couplings", "method": {"name": "r²SCAN+rVV10", "program": "dft", "known_error": "In our tests on 74 crystals, 83 quadrupole couplings of various elements lay typically 10% from the measured ones, and within 25% four times in five, though small ones can be far off."}, "notes": ["The gradients are for atoms at rest. Vzz is the tensor's principal value of largest size. A coupling is the size of eQVzz/h, for the isotope's tabulated quadrupole moment Q (Stone, IAEA, INDC(NDS)-0833, 2021, and for Bi arXiv:2503.19488). A site's number counts its element's sites in the structure's order. The gradients are calculated with harder PAW data than usual, which can change the gradients at elements other than Bi by about a tenth.", "Spin–orbit coupling is left out, which can move the gradients at and beside Bi. In our tests it moved some heavy elements' by next to nothing, and Bi's in Bi₂Se₃ by over half."], "caution": "Some of these results are doubtful; see the notes after them.", "structure": {"cell": {"a": 7.605, "b": 4.42, "c": 7.696, "beta": 109.5}, "sites": [["La", "2m", 0.2486, 0, 0.738], ["La", "2n", 0.2578, 0.5, 0.2648], ["Bi", "1a", 0, 0, 0], ["As", "1f", 0, 0.5, 0.5], ["Se", "1e", 0.5, 0.5, 0], ["Se", "1g", 0.5, 0, 0.5]], "relaxed_in": "r²SCAN+rVV10", "starting_structure": "a calculated one from the Alexandria database"}, "values": {"sites": {"La1": {"Vzz_1e21_V_per_m2": 1.04, "asymmetry": 0.8, "isotope": "139La", "quadrupole_coupling_size_MHz": 5.2, "highest_NQR_line_MHz": 1.04}, "La2": {"Vzz_1e21_V_per_m2": 1.06, "asymmetry": 0.39, "isotope": "139La", "quadrupole_coupling_size_MHz": 5.27, "highest_NQR_line_MHz": 1.11}, "Bi": {"Vzz_1e21_V_per_m2": 3.41, "asymmetry": 0.51, "Vzz_axis": "at 51° to its shortest bond (to La)", "isotope": "209Bi", "quadrupole_coupling_size_MHz": 34.8, "highest_NQR_line_MHz": 5.68}, "As": {"Vzz_1e21_V_per_m2": 1.08, "asymmetry": 0.02, "isotope": "75As", "quadrupole_coupling_size_MHz": 8.14, "highest_NQR_line_MHz": 4.07}, "Se1": {"Vzz_1e21_V_per_m2": -2.22, "asymmetry": 0.46}, "Se2": {"Vzz_1e21_V_per_m2": -1.47, "asymmetry": 0.24}}}, "ground_state": {"method": "r²SCAN+rVV10", "program": "dft", "energy_above_hull_meV_per_atom": 36, "magnetic_order": "none"}, "notes_on_the_results": {"notes": ["At Bi, a coarser mesh of k-points changes the gradient by 9%.", "By Löwdin's projections, Bi's p orbital along the axis of Vzz holds 1.28 electrons, and the two across it 1.27 each on average. These counts move charge from anions to cations, so they compare only between sites with like neighbours, and to about 0.03 electron. In our tests an imbalance of under 0.2 electron followed the gradient poorly.", "At La1, La2, As, Se1 and Se2, a coarser mesh of k-points may change the gradient by up to a quarter, or by 0.04 × 10²¹ V/m² where it is small.", "Where the asymmetry is near 1, Vzz's sign and axis say little."]}, "run_times": {"this_property": ["r²SCAN+rVV10 single point with electric field gradients, 2 runs (8 atoms, 800 eV cutoff): 66 s (768 k-points) and 2.3 min (1,764 k-points) on 16 vCPUs (AMD EPYC).", "r²SCAN+rVV10 single point (8 atoms, 384 k-points): 24 s on 16 vCPUs (AMD EPYC).", "Together these used 60 vCPU-minutes."]}}